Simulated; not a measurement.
{"formula": "C13H11ClO3S", "space_group": "P-1", "property": "Bader charges", "method": {"name": "r²SCAN+rVV10, with Bader's analysis of the density", "program": "our DFT code", "known_error": "In our tests on over 100 crystals, our DFT code's and VASP's mean charges of an element differed by 0.01 e in the median, and by about 0.3 e at most, in perchlorates, where our DFT code's match a calculation with all the electrons."}, "notes": ["Sites are numbered by element in the order of the structure's list, and are given only where an element's atoms differ by 0.05 e or more.", "A Bader charge is not an oxidation state: in a salt it's usually smaller, and in an alloy it also counts how the atoms share the space.", "Our own script averages the atoms' charges, and gives any maximum of the density on a bond between two like atoms of a non-metal or metalloid to those atoms.", "The remaining notes are on the crystal's structure and ground state.", "In a crystal of molecules, the gap in r²SCAN+rVV10 was typically 35 to 45% narrower than by G₀W₀ in our tests."], "values": {"mean_charges_e": {"C": 0.02, "H": 0.07, "O": -1.33, "S": 3.2, "Cl": -0.23}, "charges_of_unlike_sites_e": {"C1": -0.01, "C2": -0.03, "C3": -0.02, "C4": -0.02, "C5": -0.01, "C6": -0.22, "C7": -0.01, "C8": -0.01, "C9": 0.0, "C10": 0.01, "C11": 0.02, "C12": 0.46, "C13": 0.07, "H1": 0.12, "H2": 0.04, "H3": 0.05, "H4": 0.02, "H5": 0.07, "H6": 0.08, "H7": 0.07, "H8": 0.1, "H9": 0.04, "H10": 0.1, "H11": 0.1, "O1": -1.37, "O2": -1.24, "O3": -1.37}, "mean_basin_volumes_Å3": {"C": 10.7, "H": 6.5, "O": 17.2, "S": 5.6, "Cl": 29.9}}, "structure": {"cell": {"a": 7.328, "b": 8.495, "c": 9.811, "alpha": 93.37, "beta": 97.45, "gamma": 95.63}, "sites": [["C", "2i", 0.0284, 0.2737, 0.0249], ["C", "2i", 0.0195, 0.6252, 0.7475], ["C", "2i", 0.0912, 0.3081, 0.1653], ["C", "2i", 0.15, 0.2018, 0.9323], ["C", "2i", 0.149, 0.6919, 0.027], ["C", "2i", 0.1961, 0.5931, 0.8024], ["C", "2i", 0.1905, 0.8925, 0.4003], ["C", "2i", 0.2122, 0.0393, 0.4739], ["C", "2i", 0.2622, 0.6262, 0.9417], ["C", "2i", 0.2687, 0.7644, 0.4566], ["C", "2i", 0.3108, 0.0593, 0.6053], ["C", "2i", 0.3667, 0.7846, 0.5883], ["C", "2i", 0.3867, 0.9313, 0.663], ["H", "2i", 0.0304, 0.4032, 0.3608], ["H", "2i", 0.1242, 0.072, 0.9238], ["H", "2i", 0.1142, 0.8789, 0.2976], ["H", "2i", 0.1247, 0.2417, 0.8285], ["H", "2i", 0.153, 0.1398, 0.4296], ["H", "2i", 0.2299, 0.2851, 0.2064], ["H", "2i", 0.2, 0.7145, 0.1359], ["H", "2i", 0.2585, 0.6501, 0.3995], ["H", "2i", 0.2961, 0.2323, 0.9712], ["H", "2i", 0.3326, 0.1735, 0.6628], ["H", "2i", 0.3987, 0.5992, 0.9836], ["O", "2i", 0.2241, 0.4319, 0.5742], ["O", "2i", 0.4587, 0.6632, 0.6457], ["O", "2i", 0.4763, 0.4305, 0.7692], ["S", "2i", 0.3377, 0.511, 0.6934], ["Cl", "2i", 0.4882, 0.043, 0.1738]], "relaxed_in": "r²SCAN+rVV10", "starting_structure": "a measured one from the Crystallography Open Database"}, "ground_state": {"method": "r²SCAN+rVV10", "program": "our DFT code", "energy_above_hull_meV_per_atom": 241, "magnetic_order": "none"}, "notes_on_the_results": {"notes": ["The remaining notes are on the crystal's structure and ground state.", "Its volume ends 8% smaller than in the measured structure from which it began. The calculation leaves out thermal and zero-point expansion."]}, "run_times": {"this_property": ["Our DFT code, r²SCAN+rVV10 single point with Bader charges (58 atoms, 72 k-points): 33 s on 16 vCPUs (AMD EPYC)."]}}